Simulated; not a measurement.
{"formula": "Ca6AuIn3", "space_group": "P2_1/m", "property": "plasma frequency and Fermi velocity", "method": {"name": "r²SCAN", "program": "The DFT code and BoltzTraP2 26.3.1", "known_error": "In our tests on 28 metals, its plasma frequencies missed the measured ones by 13% in the median and were mostly too high, most of all in the magnets Fe and FeSn, at 1.7 and 2.6 times the measured."}, "notes": ["BoltzTraP2 interpolated the bands from 1992 irreducible k-points. The sums over the Fermi surface are at 300 K, without spin–orbit coupling. The plasma frequency is Drude's, unscreened. All electrons are taken to have one mean free path λ, which isn't calculated. Correlations that make electrons heavier are left out."], "structure": {"cell": {"a": 9.43, "b": 5.367, "c": 12.411, "beta": 111.77}, "sites": [["Ca", "2e", 0.0211, 0.25, 0.4198], ["Ca", "2e", 0.2653, 0.25, 0.0006], ["Ca", "2e", 0.3665, 0.25, 0.3596], ["Ca", "2e", 0.3797, 0.25, 0.649], ["Ca", "2e", 0.6523, 0.25, 0.1688], ["Ca", "2e", 0.8237, 0.25, 0.8429], ["Au", "2e", 0.5442, 0.25, 0.9056], ["In", "2e", 0.0762, 0.25, 0.7221], ["In", "2e", 0.7361, 0.25, 0.5265], ["In", "2e", 0.9794, 0.25, 0.1354]], "relaxed_in": "r²SCAN", "starting_structure": "a calculated one from the Alexandria database"}, "values": {"plasma_frequency_eV": 1.44, "rms_fermi_velocity_1e5_m_per_s": 2.53, "resistivity_times_mean_free_path_1e-16_ohm_m2": 64.8, "lowest_plasma_frequency_eV": 1.09, "highest_plasma_frequency_eV": 1.89, "resistivity_times_mean_free_path_along_best_axis_1e-16_ohm_m2": 39.8, "resistivity_times_mean_free_path_along_worst_axis_1e-16_ohm_m2": 107}, "ground_state": {"method": "r²SCAN", "program": "dft", "energy_above_hull_meV_per_atom": 38, "magnetic_order": "none"}, "notes_on_the_results": {"notes": ["The plasma frequency is 1.89 eV along b, 1.21 at 21° from the normal to the bc plane and 1.09 at 8° from [10−1], with a root mean square of 1.44. On their own k-mesh, these sums have 0.36 states per eV and atom at the Fermi level.", "The resistivity times λ is 39.8 × 10⁻¹⁶ Ω m² along b, 84.3 at 20° from the normal to the bc plane and 107 at 9° from [10−1], with a harmonic mean of 64.8."]}, "run_times": {"this_property": ["r²SCAN single point with band energies, 10 runs (20 atoms, 96 k-points): from 29 s (bands at 42 k-points) to 2.8 min (bands at 996 k-points) on 16 vCPUs (Intel Xeon), summing to 16 min.", "BoltzTraP2, band interpolation and Boltzmann transport, 5 runs (20 atoms): from 3 s (10 bands, 109 irreducible k-points) to 17 s (10 bands, 1,992 irreducible k-points) on 4 vCPUs (AMD EPYC), summing to 35 s.", "Together these used 4.2 vCPU-hours."]}}